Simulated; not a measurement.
{"formula": "YNbNi10", "space_group": "Pmmm", "property": "Bader charges", "method": {"name": "r²SCAN, with Bader's analysis of the density", "program": "our DFT code", "known_error": "In our tests on over 100 crystals, our DFT code's and VASP's mean charges of an element differed by 0.01 e in the median, and by about 0.3 e at most, in perchlorates, where our DFT code's match a calculation with all the electrons."}, "notes": ["Sites are numbered by element in the order of the structure's list, and are given only where an element's atoms differ by 0.05 e or more.", "A Bader charge is not an oxidation state: in a salt it's usually smaller, and in an alloy it also counts how the atoms share the space.", "Our own script averages the atoms' charges, and gives any maximum of the density on a bond between two like atoms of a non-metal or metalloid to those atoms.", "Electrons between the atoms, as in an electride, count as an atom's unless the density has a maximum there.", "The remaining notes are on the crystal's structure and ground state.", "r²SCAN can give a metal moments that are too large, or that the real one lacks, and can choose the wrong order."], "values": {"mean_charges_e": {"Y": 1.73, "Nb": 1.41, "Ni": -0.31}, "charges_of_unlike_sites_e": {"Ni1": -0.22, "Ni2": -0.35, "Ni3": -0.34, "Ni4": -0.38, "Ni5": -0.28}, "mean_basin_volumes_Å3": {"Y": 14.0, "Nb": 14.4, "Ni": 12.3}}, "structure": {"cell": {"a": 3.921, "b": 4.714, "c": 8.191}, "sites": [["Y", "1a", 0, 0, 0], ["Nb", "1g", 0, 0.5, 0.5], ["Ni", "1d", 0.5, 0, 0.5], ["Ni", "1f", 0.5, 0.5, 0], ["Ni", "2q", 0, 0, 0.3432], ["Ni", "2r", 0, 0.5, 0.1813], ["Ni", "4v", 0.5, 0.2554, 0.2597]], "relaxed_in": "r²SCAN", "starting_structure": "a calculated one from the Alexandria database"}, "ground_state": {"method": "r²SCAN", "program": "our DFT code", "energy_above_hull_meV_per_atom": 88, "magnetic_order": "ferromagnetic"}, "run_times": {"this_property": ["Our DFT code, r²SCAN single point with Bader charges (12 atoms, 576 k-points, spin-polarised): 2.0 min on 16 vCPUs (Intel Xeon)."]}}